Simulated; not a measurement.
{"material": "Fm-3m HfN(100) on Pm-3m TiIr₃(110)", "family": "joints between two conductors", "design": {"substrate": "TiIr3", "film": "HfN", "fit": 1}, "method": "One abrupt interface between two stoichiometric slabs in vacuum, at 0 K, with the film strained to the substrate. Indices are on the axes of each space group's standard setting. Each crystal was relaxed beforehand in r²SCAN+rVV10 in VASP. The learned potential PET-MAD ranked its faces and endings, and with D3 chose the arrangement, and but for magnetic metals and some other magnets set the film's thinning and inner displacements and each slab's far face, which DFT holds as they are. r²SCAN+rVV10 in our DFT code (PAW, 480 eV, dipole correction) relaxed up to 6 Å on each side of the interface, and the same atoms of each slab alone, for up to three pairs of endings. The values are those of the pair with the highest work of separation less the cost of its two cuts, which is the potential's less what the bare slabs gain in DFT.", "check_against_measurements": {"summary": "The works were compared with published values for 30 pairs. The 6 pairs of solid elements, whose values rest on estimated surface energies, were 0.27 J/m² off (root mean square), but the 24 of a metal on a carbide, nitride or boride, mostly measured as liquid drops and then raised by 28% (the median by which the solid metals' calculated surface energies exceed their liquids' measured surface tensions), were 1.3 J/m² too high on average, and their differences hardly beat predicting none (1.15 against 1.26 J/m²). The work functions of 41 faces, nearly all of elements, were 0.31 eV off, and 0.11 eV too low on average. Works between other compounds, and the distance, are unchecked. About a fifth of the library was added after this comparison: most of its magnets, ordered alloys and semimetals, every crystal of over 24 atoms, and those with Pr, Nd or a noble gas.", "properties": {"work of separation": {"bar": "missed, with an error in a change of 1.18 J/m², against a bar of 0.45 and 1.44 for predicting no change", "least_change_taken_as_resolved": "1.45 J/m²"}, "contact potential": {"bar": "missed, with an error in a change of 0.41 eV, against a bar of 0.30 and 0.82 for predicting no change", "least_change_taken_as_resolved": "0.45 eV"}}}, "warnings": ["Nothing tests how far the two crystals would react in time, or whether this interface could be grown. Other faces, endings or oxygen contents can give very different values."], "substrate": {"formula": "TiIr3", "space_group": "Pm-3m", "lattice_lengths_A": [3.841, 3.841, 3.841], "face": "(110)", "cells_in_the_ending": 1, "outer_planes_before_relaxing": "Ir₂, TiIr at 1.4 Å, Ir₂ at 2.7 Å", "on_the_relaxed_bare_face": "each element's outermost atom lies at a depth of 0.0 Å for Ir and 1.2 Å for Ti", "bare_work_function_eV": 4.76}, "film": {"formula": "HfN", "space_group": "Fm-3m", "lattice_lengths_A": [4.514, 4.514, 4.514], "face": "(100)", "cells_in_the_ending": 1, "outer_planes_before_relaxing": "HfN, HfN at 2.3 Å", "on_the_relaxed_bare_face": "each element's outermost atom lies at a depth of 0.0 Å for N and 0.2 Å for Hf", "note": "The lattice lengths are the unstrained crystal's, and the bare levels the strained film's.", "bare_work_function_eV": 2.2}, "fit": "6 cells of HfN(100) on 3 of TiIr₃(110), with [011] along [1-11], in 62.6 Å² and 132 atoms; the film is strained by +4.2% and −1.8% in the plane and −0.2% along its normal", "values": {"work_of_separation_J_per_m2": 3.72, "shortest_distance_across_A": 2.29, "contact_potential_eV": -2.56}, "standard_errors": {}, "definitions": {"work_of_separation_J_per_m2": "The energy to part the interface into two relaxed slabs, with the film still strained.", "shortest_distance_across_A": "The shortest distance between an atom of the substrate and one of the film.", "contact_potential_eV": "The film's work function less the substrate's, on the bare faces that join."}, "search": ["the learned potential PET-MAD, with D3's dispersion, relaxed 32 placings of 2 pairs of endings, and has a work of separation of 3.65 J/m² for this one", "TiIr₃ ends, before relaxing and in one cell of its face, in Ir₂, TiIr at 1.4 Å, Ir₂ at 2.7 Å", "HfN ends, before relaxing and in one cell of its face, in HfN, HfN at 2.3 Å"], "other_endings": ["in the same DFT with TiIr₃ ending in TiIr, Ir₂ at 1.4 Å, TiIr at 2.7 Å, which ranks 1.01 J/m² behind: contact potential −2.12 eV and work of separation 2.70 J/m², with a bare work function of 4.32 eV for TiIr₃ and N–Ti nearest across (its joined cell's furthest atom, of Ti, moved 0.29 Å)"], "bonding": "shortest distance across 2.29 Å (N–Ir, the film's atom first); contacts within 1.17 times their covalent radii and 0.7 Å of both atoms' shortest: N–Ir 6.4 per nm² at 2.29–2.40 Å, Hf–Ir 24.0 per nm² at 2.50–3.03 Å", "structure": {"cell_A": [[3.841, 5.432, 0.0], [-7.682, 5.432, 0.0], [0.0, 0.0, 40.32]], "symbols": "Ti Ir Ir Ir Ti Ir Ir Ir Ti Ir Ir Ir Ti Ir Ir Ir Ti Ir Ir Ir Ti Ir Ir Ir Ti Ir Ir Ir Ti Ir Ir Ir Ti Ir Ir Ir Ti Ir Ir Ir Ti Ir Ir Ir Ti Ir Ir Ir Ti Ir Ir Ir Ti Ir Ir Ir Ti Ir Ir Ir Hf N Hf N Hf N Hf N Hf N Hf N Hf N Hf N Hf N Hf N Hf N Hf N Hf N Hf N Hf N Hf N Hf N Hf N Hf N Hf N Hf N Hf N Hf N Hf N Hf N Hf N Hf N Hf N Hf N Hf N Hf N Hf N Hf N Hf N Hf N Hf N", "substrate_atoms": 60, "positions_from_the_learned_potential_A": [[-3.84, 8.15, 7.38], [-3.84, 5.43, 7.33], [-5.76, 4.07, 8.51], [-1.92, 6.79, 8.51], [-3.84, 5.43, 9.93], [-3.84, 8.15, 9.9], [-1.92, 6.79, 11.27], [-1.92, 9.5, 11.27], [-3.84, 8.15, 12.63], [-3.84, 5.43, 12.63], [-1.92, 9.51, 13.98], [-1.92, 6.79, 13.98], [-3.84, 5.45, 15.36], [-3.85, 8.15, 15.36], [-1.91, 6.81, 16.73], [-5.76, 4.1, 16.61], [-3.82, 8.15, 18.15], [-3.79, 5.51, 18.07], [-5.7, 4.12, 19.21], [-1.71, 6.84, 19.45], [0.0, 2.72, 7.38], [-3.84, 10.86, 7.33], [1.92, 4.07, 8.51], [-5.76, 6.79, 8.51], [-0.0, 0.0, 9.93], [0.0, 2.72, 9.9], [-5.76, 6.79, 11.27], [1.92, 4.07, 11.27], [-0.0, 2.72, 12.63], [0.0, 0.0, 12.63], [1.92, 4.07, 13.98], [-5.76, 6.79, 13.98], [3.84, 5.43, 15.33], [0.01, 2.71, 15.36], [-5.77, 6.81, 16.75], [1.93, 4.05, 16.76], [-0.02, 2.71, 18.14], [3.84, 5.43, 18.12], [1.85, 4.13, 19.44], [-5.7, 6.73, 19.43], [-3.84, 2.72, 7.38], [0.0, 5.43, 7.33], [-1.92, 4.07, 8.51], [1.92, 6.79, 8.51], [-0.0, 5.43, 9.93], [0.0, 8.15, 9.9], [-1.92, 1.36, 11.27], [-1.92, 4.07, 11.27], [0.0, 8.15, 12.63], [-0.0, 5.43, 12.63], [-1.92, 4.07, 13.98], [1.92, 6.79, 13.98], [-0.01, 5.41, 15.36], [-3.84, 2.72, 15.3], [1.91, 6.76, 16.61], [-1.93, 4.05, 16.73], [-3.85, 2.72, 17.89], [-0.05, 5.35, 18.06], [-2.12, 4.02, 19.44], [1.85, 6.75, 19.2], [-0.96, 6.78, 32.81], [-3.2, 6.33, 32.99], [-3.2, 6.33, 30.66], [-0.96, 6.78, 30.69], [-0.96, 6.78, 28.42], [-3.2, 6.33, 28.42], [-3.2, 6.31, 26.18], [-0.96, 6.78, 26.15], [-0.99, 6.75, 23.89], [-3.22, 6.3, 23.83], [-3.36, 6.24, 21.34], [-0.93, 6.76, 21.7], [1.6, 4.97, 32.81], [-0.64, 4.52, 32.99], [-0.64, 4.52, 30.66], [1.6, 4.97, 30.69], [1.6, 4.97, 28.42], [-0.64, 4.52, 28.42], [-0.65, 4.52, 26.18], [1.6, 4.97, 26.15], [1.63, 4.99, 23.9], [-0.62, 4.53, 23.82], [-0.49, 4.59, 21.36], [1.65, 4.96, 21.72], [-3.52, 8.59, 32.81], [-5.76, 8.14, 32.99], [-5.76, 8.14, 30.66], [-3.52, 8.59, 30.69], [-3.52, 8.59, 28.42], [-5.76, 8.14, 28.42], [-5.76, 8.14, 26.2], [-3.53, 8.59, 26.19], [-3.53, 8.59, 23.93], [-5.77, 8.13, 23.93], [-5.76, 8.14, 21.66], [-3.56, 8.53, 21.85], [-2.88, 4.06, 32.81], [-1.28, 9.04, 32.99], [-1.28, 9.04, 30.66], [-2.88, 4.06, 30.69], [-2.88, 4.06, 28.42], [-1.28, 9.04, 28.42], [-1.28, 9.04, 26.18], [-2.89, 4.06, 26.15], [-2.87, 4.09, 23.9], [-1.29, 9.03, 23.88], [-1.4, 8.89, 21.57], [-2.93, 4.07, 21.7], [-0.32, 2.25, 32.81], [1.28, 7.23, 32.99], [1.28, 7.23, 30.66], [-0.32, 2.25, 30.69], [-0.32, 2.25, 28.42], [1.28, 7.23, 28.42], [1.27, 7.24, 26.18], [-0.32, 2.25, 26.19], [-0.32, 2.24, 23.93], [1.28, 7.23, 23.88], [-2.45, 1.94, 21.58], [-0.29, 2.3, 21.85], [-5.44, 5.87, 32.81], [-3.84, 10.85, 32.99], [-3.84, 10.85, 30.66], [-5.44, 5.87, 30.69], [-5.44, 5.87, 28.42], [-3.84, 10.85, 28.42], [-3.84, 10.85, 26.21], [-5.44, 5.87, 26.15], [-5.48, 5.84, 23.9], [-3.84, 10.85, 23.92], [3.84, 5.43, 21.02], [-5.5, 5.88, 21.72]], "relaxed_positions_A": [[-3.84, 8.15, 7.38], [-3.84, 5.43, 7.33], [-5.76, 4.07, 8.51], [-1.92, 6.79, 8.51], [-3.84, 5.43, 9.93], [-3.84, 8.15, 9.9], [-1.92, 6.79, 11.27], [-1.92, 9.5, 11.27], [-3.84, 8.15, 12.63], [-3.84, 5.43, 12.63], [-1.92, 9.51, 13.98], [-1.92, 6.79, 13.98], [-3.83, 5.44, 15.35], [-3.85, 8.15, 15.36], [-1.92, 6.82, 16.75], [-5.76, 4.09, 16.62], [-3.82, 8.15, 18.1], [-3.79, 5.5, 18.07], [-5.69, 4.12, 19.21], [-1.63, 6.87, 19.5], [0.0, 2.72, 7.38], [-3.84, 10.86, 7.33], [1.92, 4.07, 8.51], [-5.76, 6.79, 8.51], [-0.0, 0.0, 9.93], [0.0, 2.72, 9.9], [-5.76, 6.79, 11.27], [1.92, 4.07, 11.27], [0.0, 2.72, 12.63], [0.0, 0.0, 12.63], [1.92, 4.07, 13.98], [-5.76, 6.79, 13.98], [3.84, 5.43, 15.32], [0.01, 2.71, 15.36], [-5.77, 6.81, 16.77], [1.93, 4.05, 16.77], [-0.02, 2.71, 18.1], [3.84, 5.43, 18.17], [1.82, 4.12, 19.47], [-5.66, 6.74, 19.47], [-3.84, 2.72, 7.38], [0.0, 5.43, 7.33], [-1.92, 4.07, 8.51], [1.92, 6.79, 8.51], [-0.0, 5.43, 9.93], [0.0, 8.15, 9.9], [-1.92, 1.36, 11.27], [-1.92, 4.07, 11.27], [0.0, 8.15, 12.63], [0.0, 5.43, 12.63], [-1.92, 4.07, 13.98], [1.92, 6.79, 13.98], [-0.01, 5.42, 15.35], [-3.84, 2.72, 15.3], [1.92, 6.77, 16.62], [-1.92, 4.05, 16.75], [-3.84, 2.72, 17.87], [-0.05, 5.37, 18.06], [-2.21, 3.99, 19.5], [1.85, 6.74, 19.21], [-0.96, 6.78, 32.81], [-3.2, 6.33, 32.99], [-3.2, 6.33, 30.66], [-0.96, 6.78, 30.68], [-0.96, 6.78, 28.42], [-3.2, 6.33, 28.42], [-3.2, 6.32, 26.16], [-0.96, 6.78, 26.16], [-0.98, 6.75, 23.89], [-3.23, 6.31, 23.81], [-3.34, 6.27, 21.35], [-0.96, 6.76, 21.69], [1.6, 4.97, 32.81], [-0.64, 4.52, 32.99], [-0.64, 4.52, 30.66], [1.6, 4.97, 30.68], [1.6, 4.97, 28.42], [-0.64, 4.52, 28.42], [-0.65, 4.53, 26.16], [1.6, 4.97, 26.16], [1.63, 5.0, 23.91], [-0.62, 4.53, 23.81], [-0.51, 4.58, 21.35], [1.65, 4.97, 21.7], [-3.52, 8.59, 32.81], [-5.76, 8.14, 32.99], [-5.76, 8.14, 30.66], [-3.52, 8.59, 30.68], [-3.52, 8.59, 28.42], [-5.76, 8.14, 28.42], [-5.76, 8.14, 26.18], [-3.53, 8.59, 26.2], [-3.52, 8.6, 23.93], [-5.76, 8.14, 23.93], [-5.76, 8.14, 21.67], [-3.55, 8.57, 21.85], [-2.88, 4.07, 32.81], [-1.28, 9.04, 32.99], [-1.28, 9.05, 30.66], [-2.88, 4.07, 30.68], [-2.88, 4.07, 28.42], [-1.28, 9.05, 28.42], [-1.28, 9.04, 26.16], [-2.89, 4.07, 26.16], [-2.86, 4.1, 23.89], [-1.29, 9.04, 23.87], [-1.4, 8.92, 21.59], [-2.89, 4.09, 21.69], [-0.32, 2.26, 32.81], [1.28, 7.23, 32.99], [1.28, 7.23, 30.66], [-0.32, 2.26, 30.68], [-0.32, 2.26, 28.42], [1.28, 7.24, 28.42], [1.27, 7.24, 26.16], [-0.32, 2.26, 26.2], [-0.33, 2.25, 23.93], [1.28, 7.24, 23.87], [-2.45, 1.92, 21.59], [-0.29, 2.27, 21.85], [-5.44, 5.88, 32.81], [-3.84, 10.86, 32.99], [-3.84, 10.86, 30.66], [-5.44, 5.88, 30.68], [-5.44, 5.88, 28.42], [-3.84, 10.86, 28.42], [-3.84, 10.85, 26.19], [-5.44, 5.87, 26.16], [-5.48, 5.85, 23.9], [-3.84, 10.86, 23.93], [3.84, 5.43, 21.02], [-5.5, 5.88, 21.7]], "largest_force_eV_per_A": 0.07}, "run_times": ["structure search with the learned potential PET-MAD and D3 (132 atoms): 181 s on 16 vCPUs (AMD EPYC).", "r²SCAN+rVV10 relaxation of a slab in our DFT code, 5 runs (60 to 132 atoms): 37 to 593 s each on 16 vCPUs (AMD EPYC).", "r²SCAN+rVV10 single point of a slab in our DFT code, 2 runs (132 atoms): 208 to 216 s each on 60 vCPUs (AMD EPYC).", "r²SCAN+rVV10 single point of a slab in our DFT code, 3 runs (60 to 72 atoms): 42 to 192 s each on 16 vCPUs (AMD EPYC, Intel Xeon)."]}